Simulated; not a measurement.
{"formula": "NaCa2ReO6", "space_group": "P2_1/c", "property": "relaxed structure and formation energy", "method": {"name": "r²SCAN", "program": "dft", "known_error": "On oxides and halides in our tests, it missed measured formation enthalpies by 0.07 eV per atom and volumes by 1% on average. Its competing phases and elements may have used any of our builds. Put on one zero, their energies agreed within 0.13 meV per atom in nine of ten, but about one magnetic run in fifty ended in another state."}, "notes": ["A learned potential took the relaxation's first steps, and DFT finished it. No distortion of lower symmetry was looked for, except any that an order of spins or orbitals brings, so the crystal may be unstable against one.", "The values with spin–orbit coupling rest on a further run, with no atom moved. All the others leave it out.", "The hull is built from a list of measured and predicted phases of these elements, in the same method. Most of those were relaxed by a learned potential and then loosely by DFT, which in a few left the potential's cell as it was.", "In our tests the cohesive energies of 22 transition metals missed by 0.4 eV per atom on average, and a compound carries its elements' errors in proportion.", "A label such as O1 counts that element's sites, in the structure's order.", "The formation energy is relative to bcc Na, fcc Ca, hcp Re and O₂ molecules.", "Our list of phases has no other structure of this formula, so none was compared.", "The gap in r²SCAN is typically 20 to 30% too narrow, by our tests."], "values": {"formation_energy_eV_per_atom": -2.525, "energy_above_hull_meV_per_atom": 0, "cohesive_energy_eV_per_atom": 5.51, "band_gap_eV": 2.63, "gap_is_direct": false, "least_direct_gap_eV": 2.75, "density_g_per_cm3": 5.15, "volume_Å3_per_atom": 12.43, "magnetic_order": "none", "formation_energy_with_spin_orbit_eV_per_atom": -2.518, "band_gap_with_spin_orbit_eV": 2.55, "least_direct_gap_with_spin_orbit_eV": 2.67, "dimensions_of_bonding": 3, "is_polar": false, "nearest_neighbours_Å": {"Re–O": 1.87, "Na–O": 2.28, "Ca–O": 2.3}, "neighbours": {"Na": "6 O (2 at 2.28, 2 at 2.32 and 2 at 2.36 Å) [NaO₆ octahedron, angles 83 to 97°]", "Ca": "8 O at 2.30 to 2.97 Å [1 more O at 3.35 Å]", "Re": "6 O (2 at 1.87 and 4 at 1.88 Å) [ReO₆ octahedron]", "O1": "1 Re at 1.87 Å, 1 Na at 2.28 Å and 3 Ca (1 at 2.34, 1 at 2.63 and 1 at 2.67 Å)", "O2": "1 Re at 1.88 Å, 1 Na at 2.36 Å and 3 Ca (1 at 2.37, 1 at 2.50 and 1 at 2.97 Å)", "O3": "1 Re at 1.88 Å, 2 Ca at 2.30 and 2.34 Å and 1 Na at 2.32 Å"}, "shortest_distances_of_other_pairs_Å": {"Na–Ca": 3.15, "Ca–Re": 3.23, "Ca–Ca": 3.83, "Na–Re": 3.93}, "lowest_mixture_of_other_formulas": [{"formula": "Ca5Re2O12", "space_group": "R-3c", "share_of_atoms": 0.76, "formation_energy_eV_per_atom": -2.693, "structure_is_from": "the Materials Project"}, {"formula": "Na5ReO6", "space_group": "C2/m", "share_of_atoms": 0.24, "formation_energy_eV_per_atom": -1.912, "structure_is_from": "the Materials Project"}], "energy_above_that_mixture_meV_per_atom": -19}, "structure": {"cell": {"a": 5.45, "b": 5.799, "c": 9.473, "beta": 123.9}, "sites": [["Na", "2a", 0, 0, 0], ["Ca", "4e", 0.221, 0.0671, 0.7419], ["Re", "2d", 0.5, 0, 0.5], ["O", "4e", 0.1705, 0.1712, 0.4518], ["O", "4e", 0.2669, 0.7311, 0.4255], ["O", "4e", 0.3981, 0.0559, 0.2785]], "relaxed_in": "r²SCAN", "before_relaxation": {"source": "a calculated one from the Alexandria database", "space_group": "P2_1/c", "cell": {"a": 5.52, "b": 5.865, "c": 9.652, "beta": 123.82}, "sites": [["Na", "2a", 0, 0, 0], ["Ca", "4e", 0.219, 0.0647, 0.74], ["Re", "2d", 0.5, 0, 0.5], ["O", "4e", 0.1709, 0.1725, 0.4517], ["O", "4e", 0.2622, 0.7326, 0.4204], ["O", "4e", 0.4044, 0.0618, 0.281]]}}, "notes_on_the_results": {"notes": ["Through its 6 O, Na shares faces with 2 Ca, edges with 4 Ca, and corners with 2 Ca and 6 Re. Through its 8 O, Ca shares faces with 1 Na and 1 Re, edges with 2 Na, 4 Ca and 2 Re, and corners with 1 Na, 6 Ca and 1 Re. Through its 6 O, Re shares faces with 2 Ca, edges with 4 Ca, and corners with 6 Na and 2 Ca.", "The relaxed crystal is itself among the listed phases, one from Alexandria.", "No moments survive from a start with parallel spins.", "The band gap is indirect, from a point near k = (0.5, 0.25, 0) to Γ. The least direct gap lies at the zone-boundary point k = (0.5, 0, 0). Here k is in the reciprocal axes of the conventional cell."]}, "run_times": {"relaxation_and_ground_state": ["The learned potential PET-MAD, first guess at the structure, which DFT may not use (20 atoms): 12 s on 4 vCPUs (AMD EPYC).", "r²SCAN single point, 2 runs (20 atoms): 19 s (24 k-points) and 38 s (36 k-points, spin-polarised) on 4 vCPUs (Intel Xeon).", "r²SCAN single point (20 atoms, 160 k-points): 20 s on 16 vCPUs (Intel Xeon).", "r²SCAN relaxation (20 atoms, 36 k-points, 5 steps): 11 s on 16 vCPUs (Intel Xeon).", "r²SCAN single point with band energies, 2 runs (20 atoms, 36 k-points): 14 s (bands at 43 k-points) and 15 s (bands at 99 k-points) on 16 vCPUs (Intel Xeon).", "r²SCAN+SOC single point with band energies (20 atoms, 24 k-points, bands at 13 k-points): 21 s on 16 vCPUs (Intel Xeon).", "Together these used 26 vCPU-minutes."]}}